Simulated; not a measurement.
{"formula": "Ru2AsP3", "space_group": "Pm", "property": "refractive index and optical absorption", "method": {"name": "r²SCAN by independent particles, moved to HSE06's gap, without excitons, local fields, phonons or spin–orbit coupling", "program": "dft", "known_error": "In our tests on 54 crystals with direct gaps over 1.2 eV, it missed the refractive index measured below the gap by 3% on average, while Abbe numbers were about a quarter too high, and absorption near the edge was often only half the measured."}, "notes": ["The onsets share the error of HSE06's gap. In our tests on 13 compounds of Ru, Rh or Os without moments, to which it gave under 2.3 eV, HSE06's gap was always wider than the measured one, by 0.35 eV on average.", "Coordinates of k are in the reciprocal axes of the conventional cell."], "caution": "The crystal's structure or ground state is in some doubt; see the notes after the results.", "values": {"refractive_index_at_long_wavelengths": 3.98, "electronic_permittivity": 15.9, "refractive_index_at_589_nm": 4.95, "refractive_index_at_589_nm_by_polarisation": {"along b": 4.49, "at 38° from a": 5.1, "at 37° from c": 5.24}, "birefringence_at_long_wavelengths": 0.41, "birefringence_at_589_nm": 0.745, "abbe_number": null, "onset_of_direct_absorption_at_1_per_μm_eV": 1.65, "onset_above_band_gap_eV": 0.8, "onset_of_direct_absorption_at_10_per_μm_eV": 2.08, "direct_absorption_at_589_nm_per_μm": 11, "efficiency_of_an_ideal_solar_cell_0.5_μm_thick_by_direct_absorption_percent": 11.9}, "structure": {"cell": {"a": 5.197, "b": 2.923, "c": 5.98, "beta": 90.81}, "sites": [["Ru", "1a", 0, 0, 0], ["Ru", "1b", 0.4843, 0.5, 0.5135], ["As", "1a", 0.8341, 0, 0.3807], ["P", "1a", 0.1681, 0, 0.6423], ["P", "1b", 0.332, 0.5, 0.134], ["P", "1b", 0.6586, 0.5, 0.882]], "relaxed_in": "r²SCAN", "starting_structure": "a calculated one from the Open Quantum Materials Database"}, "ground_state": {"method": "r²SCAN", "program": "dft", "energy_above_hull_meV_per_atom": 14, "magnetic_order": "none"}, "notes_on_the_results": {"notes": ["Every transition is moved up by 0.59 eV, which makes the least direct gap 1.63 eV, as in HSE06. The band gap in HSE06 is 0.85 eV, and without phonons nothing is absorbed between the two.", "The transition across r²SCAN's least direct gap, at a point near k = (0.03, 0.24, −0.27), is weak: its Kane energy 2|p|²/m is 0.26 eV, as a mean over polarisations. The first transition at that point whose mean Kane energy is 1 eV or more lies 1.70 eV higher.", "Some polarisation reaches 1 per μm at 1.63 eV, and at 1.92 eV all of them do, a spread of 0.29 eV. The first polarisation lies perpendicular to the ab plane and the last at 3° from a, 89° apart.", "Up to 9 eV, the mean ε₂, smoothed, has a peak of 28 at 4.7 eV.", "Light of 589 nm lies above the direct gap, so the index there is the real part of a complex one, which we haven't tested and which can change fast with the wavelength. The mean index doesn't rise from 656 nm to 486, where it is 4.71 and 4.61, so it has no Abbe number.", "Sunlight (AM1.5G) offers 52.3 mA/cm² above the band gap of 0.85 eV, of which a film 500 nm thick on a mirror, with no reflection at its front, absorbs 23.7 by direct transitions. With only the radiative loss of a perfect absorber with that gap, a film's efficiency would be 11.9%. With so indirect a gap a real film also absorbs with a phonon's help, as silicon does, and could be far more efficient.", "The remaining notes are on the crystal's structure and ground state.", "In r²SCAN, a gap as narrow as this crystal's is often half the real one, or less."]}, "run_times": {"this_property": ["HSE06 single point with band energies (6 atoms, 180 k-points, bands at 10 k-points): 25 s on 16 vCPUs (AMD EPYC).", "r²SCAN single point with independent-particle optics, 2 runs (6 atoms, 336 k-points): 21 s (1 k-point for the optics, 19 empty bands) and 3.9 min (30 empty bands) on 4 vCPUs (AMD EPYC).", "Together these used 24 vCPU-minutes."]}}